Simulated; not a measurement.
{"formula": "Y4CoZn3", "space_group": "P4/mmm", "property": "Bader charges", "method": {"name": "r²SCAN, with Bader's analysis of the density", "program": "our DFT code", "known_error": "In our tests on over 100 crystals, our DFT code's and VASP's mean charges of an element differed by 0.01 e in the median, and by about 0.3 e at most, in perchlorates, where our DFT code's match a calculation with all the electrons."}, "notes": ["Sites are numbered by element in the order of the structure's list, and are given only where an element's atoms differ by 0.05 e or more.", "A Bader charge is not an oxidation state: in a salt it's usually smaller, and in an alloy it also counts how the atoms share the space.", "Our own script averages the atoms' charges, and gives any maximum of the density on a bond between two like atoms of a non-metal or metalloid to those atoms.", "Electrons between the atoms, as in an electride, count as an atom's unless the density has a maximum there.", "The remaining notes are on the crystal's structure and ground state.", "r²SCAN can give a metal moments that are too large, or that the real one lacks, and can choose the wrong order."], "caution": "The crystal's structure or ground state is in some doubt; see the notes after the results.", "structure": {"cell": {"a": 3.516, "c": 14.165}, "sites": [["Y", "2g", 0, 0, 0.1155], ["Y", "2g", 0, 0, 0.3727], ["Co", "1c", 0.5, 0.5, 0], ["Zn", "1d", 0.5, 0.5, 0.5], ["Zn", "2h", 0.5, 0.5, 0.2448]], "relaxed_in": "r²SCAN", "starting_structure": "a calculated one from the Alexandria database"}, "values": {"mean_charges_e": {"Y": 1.46, "Co": -1.59, "Zn": -1.42}, "charges_of_unlike_sites_e": {"Zn1": -1.47, "Zn2": -1.4}, "mean_basin_volumes_Å3": {"Y": 17.2, "Co": 25.3, "Zn": 27.0}}, "ground_state": {"method": "r²SCAN", "program": "our DFT code", "energy_above_hull_meV_per_atom": 0, "magnetic_order": "antiferromagnetic", "kind_of_order_is_decided_in_this_method": false}, "notes_on_the_results": {"notes": ["The remaining notes are on the crystal's structure and ground state.", "The magnetic order is undecided, since the lowest states are too close to rank with confidence."]}, "run_times": {"this_property": ["Our DFT code, r²SCAN single point with Bader charges (32 atoms, 196 k-points, spin-polarised): 2.4 min on 16 vCPUs (AMD EPYC)."]}}